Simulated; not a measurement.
{"property": "capture of carriers at a defect's level", "host": "monoclinic HfO₂", "formula": "HfO2", "space_group": "P2_1/c", "defect": "C on a site of O next to an interstitial H", "symbol": "C_O–H_i", "level": "(-2/-3)", "lies_on": "site 1 of O's 2 kinds (4 Hf at a mean 2.20 Å in the crystal)", "series": ["Capture at the levels of C_O–H_i in monoclinic HfO₂", "Capture at the (-2/-3) level of C_O in monoclinic HfO₂, alone and with a neighbouring defect", "Capture at the (-2/-3) level of H_i in monoclinic HfO₂, alone and with a neighbouring defect"], "method": "Every value is calculated by DFT, and not measured, in our plane-wave PAW DFT code. Each is under its method's name: the screened hybrid HSE06; DD-r²SCAN, which is r²SCAN with a share of 1/ε∞ = 0.22 of unscreened exact exchange; the middle-range hybrid HISS; or plain r²SCAN, whose gap is too narrow. The cell has 144 sites, on r²SCAN's lattice, with one mean-value k-point and smooth cutoffs centred on 510 eV (HSE06 and HISS) and 540 eV (DD-r²SCAN and r²SCAN). Each charge's start came from a search of many sites, shapes and spins in r²SCAN and HSE06, on an earlier build. HSE06 relaxed those starts. To find two states that a downhill path joins, one charge's structure is then given the other charge and relaxed. Each method relaxed both states at those spins, and followed each along the line through the minima, with closed shells kept unpolarised. Lower electronic states were searched for at both minima's structures, and not at the other points. The points take a looser SCF tolerance than the default, which moved a test's energy by under 0.2 meV. Where the carrier leaves its orbital on the defect, the difference of the two curves is extended as a straight line. Levels have Kumagai and Oba's correction (Phys. Rev. B 89, 195205), and count from that method's own band edges. The ions beyond the cell are added, as a second vibration that a point charge displaces, to the relaxation energies, Huang–Rhys factors, light, barriers and cross-sections. Cross-sections follow Alkauskas, Yan and Van de Walle (Phys. Rev. B 90, 075202), on each method's anharmonic curves. All take HSE06's electron–phonon coupling with the bands within 26 meV of the edge, uncorrected for the cell's charge, and a point charge's Sommerfeld factor at HSE06's harmonic mean mass. That analysis is by our own code. There is no spin–orbit coupling, dispersion term, vibrational entropy or narrowing of the gap by vibrations.", "lab_check": {"result": "This kind missed most of the marks that were set before it was compared with measurements. Only its levels passed. The figures are HSE06's, mostly for Si, Ge and GaN, and no gate oxide or silicon nitride was checked.", "levels": "Passed in HSE06 and DD-r²SCAN, and missed in the other two. 55 of 57 were found, and missed by 0.13 eV on average (10% of the gap), and by up to 0.67. DD-r²SCAN's missed by 0.13, HISS's by 0.18 and r²SCAN's by 0.28. Differences within a host missed by 0.14 eV, which is 90% of their mean size, though those over 0.2 eV had the right sign in 93% of pairs. The only three in oxides (Ga₂O₃ and ZnO) were all about 0.4 eV too shallow (34 to 71% of their depth). HSE06's gaps of GaN and AlN are 8% too narrow, and the other hybrids' 5 to 16% too wide. Oxides' gaps may be further off.", "relaxation_energies": "Missed. 20 were too large by 0.17 eV on average (53% of the measured mean), as an offset and not a factor, and the other hybrids' were larger still. In GaN about 0.07 eV of that comes from how the measured ones are defined. Changes within a host were good to 28%, and those over 0.1 eV had the right sign in 96% of pairs. Ten phonon energies were 37% too low, largely as they leave out the ions beyond the cell.", "light": "Missed. All 16 energies were too low, by 0.45 eV on average (17%; DD-r²SCAN's missed by 12% and HISS's by 11%) and by up to 1.3 in ZnO, though changes over 0.2 eV within a host all had the right sign. Ten widths in GaN were within 11% on average, but their order was unreliable.", "cross_sections": "Missed badly. 30 of 44 got a value. The 16 that release under three times their relaxation energy were off by a median factor of 10, and by up to 10⁵. The other 14 were off by a median factor of about 6,000, and by up to 10¹⁰ or more, nearly all too low, as were all 7 at attractive centres.", "barriers": "Missed. The cross-sections' own had a value for only 11, which missed by 0.02 eV on average, or as much as their size. Of the 16 classical barriers on the curves, 8 were under 0.1 eV, and the rest were 0.12 to 2.3 eV. So a high barrier or a small cross-section here doesn't show that the real capture is slow."}, "known_error": "A random sample, of 69 levels of 25 defects, was repeated in HSE06 in a cell about twice as large, at one k-point. In gaps over 2 eV the levels moved by 0.3% of the gap on average, the relaxation energies by 1.5% of their mean and the barriers by 5% of theirs. In narrower gaps those were 1.3%, 7% and 27%, the last mostly in a few cases. Cross-sections typically moved under twofold, but at worst by over 10⁵ (in Ge). By the later, fuller set of those repeats, about one in nine distances between the minima, and one in seven Huang–Rhys factors, moved by 10% or more. Searching 26 crossings in all coordinates changed their barriers by about 20% of their mean, and lowered 5 by over 0.1 eV. In a small cell, VASP's HSE06 repeated 172 sums of the two relaxation energies to 0.3% of their mean in the wider gaps, and to 0.5% in the narrower. In one more it ended in another electronic state, and was 55% higher. A barrier that rests on an extended curve is rough. Searching 61 defects again, with three times the random moves, found a lower state at 7 of their 183 stable charges (4%).", "definitions": "Q is the mass-weighted distance along the straight line from the higher charge's minimum (x = 0) to the lower's (x = 1). A charge's relaxation energy is its energy at the other's structure above its own minimum. Its phonon energy is from the cell's curvature along Q about that minimum, and its Huang–Rhys factor counts the phonons in its relaxation. A barrier on the curves is the least classical energy at which the two states meet, with the carrier at its band's edge. Tunnelling or a crossing off the line can make a real activation energy far lower, and a repulsive centre's field adds to it. Marcus's is (released − λ)²/4λ, for the mean relaxation energy λ, where the two are within twofold. A capture is inverted if it releases more than the final charge's relaxation energy. Light's energies are vertical ones, between the level and that band's edge. They're given where they lie in the gap and both charges keep the carrier on the defect, and don't show that it glows. A width is at half height, for a Gaussian. It takes one vibration along the line for all those in the cell, and so is narrower than they would give wherever soft and stiff ones both take part. A cross-section is for direct capture by many phonons alone, into one final structure, and is the coefficient over √(3kT/m), with the density-of-states mass. It leaves out capture through excited or hydrogen-like states, other vibrations, Auger capture and light, so a real one can be far larger. The carrier is taken to be in its band, though many oxides trap holes by themselves. A host's atom between the sites, with an empty site beside it, has sometimes just swung aside by about 1 Å, with its bonds whole. A small v is a vacancy.", "notes_with_values_in_HSE06_unless_they_name_another_method": ["In this host HSE06 traps a hole with no defect, about 0.11 eV from its band's edge. So a defect binds one only by as much as its level is deeper than that.", "Some of these results are doubtful; see the notes after them."], "band_gap_eV": {"HSE06": 5.72, "DD-r²SCAN": 6.58, "HISS": 6.58, "r²SCAN": 4.59}, "level_above_valence_band_eV": {"HSE06": 3.16, "DD-r²SCAN": 3.7, "HISS": 3.86, "r²SCAN": 2.44}, "distance_between_the_minima_u½Å": {"HSE06": 2.49, "DD-r²SCAN": 2.51, "HISS": 2.54, "r²SCAN": 2.42}, "longest_move_of_an_atom_Å": {"HSE06": 0.1, "DD-r²SCAN": 0.1, "HISS": 0.1, "r²SCAN": 0.1}, "part_of_each_relaxation_energy_from_ions_beyond_the_cell_eV": 0.28, "states": [{"charge": -2, "net_spin_μB": 1, "structure_in_HSE06": "One C lies on a 4-fold site of O, with 4 Hf at 2.15 to 2.28 Å and 4 O at 2.67 to 2.74 Å. One H lies between the sites, with 2 Hf at 1.95 to 1.98 Å and 4 O at 2.15 to 2.24 Å. Those two atoms are 3.39 Å apart.", "relaxation_energy_eV": {"HSE06": 0.96, "DD-r²SCAN": 1.0, "HISS": 1.04, "r²SCAN": 0.9}, "phonon_energy_meV": {"HSE06": 30, "DD-r²SCAN": 30, "HISS": 31, "r²SCAN": 30}, "Huang_Rhys_factor": {"HSE06": 26.0, "DD-r²SCAN": 27.0, "HISS": 28.0, "r²SCAN": 24.0}}, {"charge": -3, "net_spin_μB": 0, "structure_in_HSE06": "One C lies on a 4-fold site of O, with 4 Hf at 2.10 to 2.15 Å and 3 O at 2.64 to 2.72 Å. One H lies between the sites, with 2 Hf at 1.96 to 1.99 Å and 4 O at 2.16 to 2.24 Å. Those two atoms are 3.50 Å apart.", "relaxation_energy_eV": {"HSE06": 0.98, "DD-r²SCAN": 1.01, "HISS": 1.05, "r²SCAN": 0.93}, "phonon_energy_meV": {"HSE06": 31, "DD-r²SCAN": 32, "HISS": 32, "r²SCAN": 31}, "Huang_Rhys_factor": {"HSE06": 26.0, "DD-r²SCAN": 26.0, "HISS": 27.0, "r²SCAN": 24.0}}], "electron_capture": {"reaction": "C_O–H_i(-2) + e⁻ → C_O–H_i(-3)", "centre": "repulsive", "energy_released_eV": {"HSE06": 2.56, "DD-r²SCAN": 2.88, "HISS": 2.71, "r²SCAN": 2.14}, "Marcus's_barrier_eV": {"HSE06": 0.65, "DD-r²SCAN": 0.87, "HISS": 0.67, "r²SCAN": 0.42}, "emitted_light_eV": {"HSE06": 1.58, "DD-r²SCAN": 1.86, "HISS": 1.66, "r²SCAN": 1.22}, "its_width_at_0_K_eV": {"HSE06": 0.5, "DD-r²SCAN": 0.5, "HISS": 0.51, "r²SCAN": 0.49}, "absorbed_light_that_frees_the_carrier_eV": {"HSE06": 3.52, "DD-r²SCAN": 3.87, "HISS": 3.75, "r²SCAN": 3.04}, "direct_multiphonon_cross_section_at_300_K_cm²": {"HSE06": "under 1e-24", "DD-r²SCAN": "under 1e-24", "HISS": "under 1e-24", "r²SCAN": 5.2e-23}, "in_HSE06": {"coupling_eV_per_u½Å": 0.013, "coupling_taken_at": "C_O–H_i(-3)", "Sommerfeld_factor_at_300_K": 0.00016}}, "hole_capture": {"reaction": "C_O–H_i(-3) + h⁺ → C_O–H_i(-2)", "centre": "attractive", "energy_released_eV": {"HSE06": 3.16, "DD-r²SCAN": 3.7, "HISS": 3.86, "r²SCAN": 2.44}, "barrier_rests_on_an_extended_curve_in": "HSE06, DD-r²SCAN, HISS and r²SCAN", "Marcus's_barrier_eV": {"HSE06": 1.24, "DD-r²SCAN": 1.81, "HISS": 1.91, "r²SCAN": 0.65}, "emitted_light_eV": {"HSE06": 2.2, "DD-r²SCAN": 2.71, "HISS": 2.83, "r²SCAN": 1.55}, "its_width_at_0_K_eV": {"HSE06": 0.49, "DD-r²SCAN": 0.5, "HISS": 0.51, "r²SCAN": 0.47}, "absorbed_light_that_frees_the_carrier_eV": {"HSE06": 4.14, "DD-r²SCAN": 4.72, "HISS": 4.91, "r²SCAN": 3.37}, "doubts_on_the_cross_section": "In HSE06 the capture releases over three times its relaxation energy, where one vibration gives far too little, and other routes usually take over. The coupling along the line is very weak, as it is where symmetry forbids it, so other vibrations, or a band just past the edge, may carry the capture. An attractive centre often captures much faster through its hydrogen-like states.", "direct_multiphonon_cross_section_at_300_K_cm²": {"HSE06": "under 1e-24", "DD-r²SCAN": "under 1e-24", "HISS": "under 1e-24", "r²SCAN": 3.2e-21}, "in_HSE06": {"coupling_eV_per_u½Å": 0.0028, "coupling_taken_at": "C_O–H_i(-2)", "Sommerfeld_factor_at_300_K": 45.0}}, "agreement_between_methods": {"the_level_lies": {"in the gap's upper half": "HSE06, DD-r²SCAN, HISS and r²SCAN"}, "the_lower_barrier_on_the_curves_is": {"the electron's": "HSE06, DD-r²SCAN, HISS and r²SCAN"}, "the_electron's_capture_is": {"inverted": "HSE06, DD-r²SCAN, HISS and r²SCAN"}, "the_hole's_capture_is": {"inverted": "HSE06, DD-r²SCAN, HISS and r²SCAN"}, "range_of_λ_among_the_hybrids_as_percent_of_its_mean": 7}, "atoms_in_HSE06": {"orbital_that_takes_the_carrier": "By Löwdin's projections at x = 0.5 and one k-point, which can make like atoms differ, it has 53% on C1 (mostly p), 12% on Hf6 (mostly d) and 5% on Hf4 (mostly d), and 2% on the half of the atoms that is furthest from the defect.", "bonds_and_near_distances_that_change_most_Å_from_-2_to_-3": ["Hf6–C1 2.280 → 2.153", "Hf4–C1 2.205 → 2.117", "Hf5–C1 2.215 → 2.139", "Hf5–O8 2.105 → 2.173", "Hf6–O7 2.079 → 2.147", "Hf3–O6 2.174 → 2.237"], "columns": "atom | place at x = 0, in Å from the defect's middle | move to x = 1, in Å | moments at x = 0 and 1, in μB | Bader charges likewise", "nearest_atoms": ["C1 | -1.62 -0.47 -0.15 | -0.08 0.02 -0.05 | 0.54 0.00 | -1.63 -1.99", "H1 | 1.62 0.47 0.15 | 0.04 0.00 0.03 | 0.00 0.00 | -0.53 -0.53", "Hf1 | 2.21 0.56 -1.70 | 0.00 0.00 0.01 | 0.00 0.00 | 2.68 2.68", "Hf2 | 1.74 -1.43 0.71 | 0.01 -0.01 0.01 | 0.00 0.00 | 2.70 2.69", "O1 | 0.43 -0.26 1.78 | 0.01 -0.03 0.01 | 0.02 0.00 | -1.35 -1.35", "Hf3 | -1.10 1.04 1.29 | -0.02 -0.09 -0.04 | 0.04 0.00 | 2.64 2.61", "O2 | 2.97 2.12 -0.40 | 0.00 0.00 0.00 | 0.00 0.00 | -1.40 -1.41", "Hf4 | -3.29 -1.55 0.81 | 0.04 0.03 -0.04 | 0.05 0.00 | 2.65 2.60", "O3 | 3.57 -0.52 -0.19 | 0.01 0.00 0.00 | 0.00 0.00 | -1.40 -1.41", "Hf5 | -0.67 -2.02 -1.41 | -0.04 0.06 0.06 | 0.03 0.00 | 2.67 2.63", "O4 | 1.21 -1.18 -1.31 | -0.02 0.02 0.03 | 0.00 0.00 | -1.35 -1.35", "Hf6 | -2.85 0.57 -1.76 | 0.04 -0.01 0.02 | 0.14 0.00 | 2.68 2.62", "O5 | 0.09 2.53 0.54 | 0.00 -0.03 -0.01 | 0.00 0.00 | -1.36 -1.37", "Hf7 | 4.00 1.00 1.22 | -0.01 0.00 0.00 | 0.00 0.00 | 2.77 2.76", "O6 | -0.32 1.71 3.21 | 0.00 -0.01 -0.01 | 0.00 0.00 | -1.36 -1.36", "O7 | -4.58 1.68 -2.07 | -0.02 0.01 0.00 | 0.01 0.00 | -1.36 -1.37", "O8 | 0.47 -3.67 -2.07 | -0.01 0.03 -0.01 | 0.00 0.00 | -1.36 -1.36"]}, "curves_in_HSE06": {"columns": "x | Q in u½Å | the cell's energy in eV above its own minimum, of C_O–H_i(-2) | of C_O–H_i(-3). Brackets mark a point that the curve leaves out, as one charge's electrons are changing their state there or before it, and a dash one that wasn't obtained.", "points": ["-2.00 | -4.99 | 2.596 | 5.726", "-1.46 | -3.64 | 1.397 | 3.964", "-0.95 | -2.37 | 0.597 | 2.551", "-0.46 | -1.14 | 0.138 | 1.451", "0.00 | 0.00 | 0.000 | 0.697", "0.25 | 0.62 | 0.042 | 0.396", "0.50 | 1.24 | 0.168 | 0.178", "0.75 | 1.87 | 0.379 | 0.045", "1.00 | 2.49 | 0.676 | 0.000", "1.90 | 4.72 | (2.221) | 0.608", "2.35 | 5.85 | – | 1.408", "2.82 | 7.01 | – | 2.610"]}, "host_crystal": {"primitive_cell_Å": ["5.1136 0.0000 -0.0068", "0.0000 5.1816 0.0000", "-0.8647 0.0000 5.2237"], "supercell_matrix": [[-1, 2, -1], [1, 2, 1], [2, -1, -1]], "nearest_image_Å": 12.4, "means_over_directions_in_r²SCAN": {"optical_permittivity": 4.55, "static_permittivity": 17.6, "mean_longitudinal_optical_phonon_meV": 83}, "masses_of_one_band_and_valley_in_HSE06": {"electron": {"density_of_states": 1.6, "harmonic_mean": 1.3}, "hole": {"density_of_states": 3.1, "harmonic_mean": 2.7}}}, "notes_on_the_results": {"notes_with_values_in_HSE06_unless_they_name_another_method": ["C_O–H_i(-2) is never the lowest charge (a negative U), by at least 1.97 eV: -1 and -3 are equal at 5.13 eV from the valence band's edge.", "In the search for starts this pair at -3 lay above its separated parts at every Fermi level, so there it isn't bound, and would last only while they can't move."]}, "run_times": ["HSE06 relaxation and search for lower electronic states in our DFT code, 3 runs (145 atoms): 31 to 37 s each on one H200.", "HSE06 in our DFT code: both charges' relaxations, the points of both curves, and the searches for lower electronic states (145 atoms): 234 s on one H200.", "HSE06 relaxation of the perfect supercell, and band edges in the primitive cell, in our DFT code (144 atoms): 19 s on one H200.", "HSE06 electron–phonon couplings with the band edges in our DFT code (145 atoms): 196 s on one H200.", "DD-r²SCAN in our DFT code: both charges' relaxations, the points of both curves, and the searches for lower electronic states (145 atoms): 301 s on one H200.", "DD-r²SCAN relaxation of the perfect supercell, and band edges in the primitive cell, in our DFT code (144 atoms): 17 s on one H200.", "HISS in our DFT code: both charges' relaxations, the points of both curves, and the searches for lower electronic states (145 atoms): 391 s on one H200.", "HISS relaxation of the perfect supercell, and band edges in the primitive cell, in our DFT code (144 atoms): 49 s on one H200.", "r²SCAN in our DFT code: both charges' relaxations, the points of both curves, and the searches for lower electronic states (145 atoms): 1,127 s on 32 vCPUs (AMD EPYC).", "r²SCAN relaxation of the perfect supercell, and band edges in the primitive cell, in our DFT code (144 atoms): 20 s on 32 vCPUs (AMD EPYC)."]}